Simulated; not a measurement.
{"formula": "Ba2Ag3Sn6", "space_group": "P-62m", "property": "electric field gradients and quadrupole couplings", "method": {"name": "r²SCAN", "program": "our DFT code", "known_error": "In our tests on 74 crystals, 83 quadrupole couplings of various elements lay typically 10% from the measured ones, and within 25% four times in five, though small ones can be far off."}, "notes": ["The gradients are for atoms at rest. Vzz is the tensor's principal value of largest size. A coupling is the size of eQVzz/h, for the isotope's tabulated quadrupole moment Q (Stone, IAEA, INDC(NDS)-0833, 2021). A site's number counts its element's sites in the structure's order.", "Spin–orbit coupling is left out, which can move the gradients at and beside Sn. In our tests it moved some heavy elements' by next to nothing, and Bi's in Bi₂Se₃ by over half."], "caution": "Some of these results are doubtful; see the notes after them.", "values": {"sites": {"Ba": {"Vzz_1e21_V_per_m2": -0.67, "asymmetry": 0.0, "Vzz_axis": "along c", "isotope": "137Ba", "quadrupole_coupling_size_MHz": 3.8, "highest_NQR_line_MHz": 1.9}, "Ag": {"Vzz_1e21_V_per_m2": 2.79, "asymmetry": 0.89}, "Sn1": {"Vzz_1e21_V_per_m2": 4.72, "asymmetry": 0.51}, "Sn2": {"Vzz_1e21_V_per_m2": 9.92, "asymmetry": 0.2}}}, "structure": {"cell": {"a": 8.581, "c": 4.901}, "sites": [["Ba", "2c", "1/3", "2/3", 0], ["Ag", "3g", 0.3541, 0, 0.5], ["Sn", "3f", 0.2004, 0, 0], ["Sn", "3g", 0.6791, 0, 0.5]], "relaxed_in": "r²SCAN", "starting_structure": "a calculated one from the Alexandria database"}, "ground_state": {"method": "r²SCAN", "program": "our DFT code", "energy_above_hull_meV_per_atom": 99, "magnetic_order": "none"}, "repeats": [{"of": "a calculation of field gradients", "report": ["Electric field gradients at Ba, by VASP in r²SCAN, for the crystal at rest. Vzz is the tensor's principal value of largest size, in 10²¹ V/m², and η its asymmetry. C_Q is the size of eQVzz/h, for ¹³⁷Ba, which has spin 3/2 and Q = +236 mb. Every atom is held where it was in our DFT code's calculation of the field gradients.", "Ba: Vzz = −0.67 along c and η = 0, so ¹³⁷Ba has C_Q = 3.82 MHz and its NQR line at 1.91 MHz. A coarser mesh of k-points changes it by 9%.", "Vzz at other sites: Ag +2.56 (with η = 0.95, so of unsure sign), Sn1 +4.71, Sn2 +9.56.", "Spin–orbit coupling is left out, which can move the gradients at and beside Sn.", "In our tests in r²SCAN, gradients of under 10²¹ V/m² differed between the two codes by 0.09 × 10²¹ or more at one site in ten.", "The number of sites follows from the structure, which the repeat holds, so it isn't checked."]}], "notes_on_the_results": {"notes": ["At Ba, a coarser mesh of k-points changes the gradient by 9%.", "At Ag, Sn1 and Sn2, a coarser mesh of k-points may change the gradient by up to a quarter, or by 0.04 × 10²¹ V/m² where it is small.", "Where the asymmetry is near 1, Vzz's sign and axis say little."]}, "run_times": {"this_property": ["Our DFT code, r²SCAN single point with electric field gradients (11 atoms, 832 k-points): 15 s on 16 vCPUs (AMD EPYC).", "Our DFT code, r²SCAN single point with electric field gradients (11 atoms, 360 k-points): 33 s on 4 vCPUs (AMD EPYC).", "Together these used 6.2 vCPU-minutes."]}}